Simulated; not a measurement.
{"material": "amorphous SiO₂/largely crystalline HfO₂ with an oxide layer of 75% Sr and 25% Nb", "family": "dipole layers between amorphous silica and largely crystalline hafnia", "design": {"dopant": "Nb", "codopant": "Sr", "share": 75}, "added_cations_1e14_per_cm2": {"Nb": 1.81, "Sr": 5.44}, "method": "Learned potentials made this structure. NEP89 quenched the two films, and PET-MAD relaxed them, and then, with every mass set to 25 u, melted the middle of the stack at 5000 K, held it at 3200 K for 4.5 ps, cooled it to 1400 K in 9 ps and then to 100 K, and relaxed it. r²SCAN at 500 eV (PAW, Γ point, dipole correction) then relaxed it for up to 12 steps, towards 0.12 eV/Å. Atoms tagged 0 stayed where the potentials put them, and those tagged 2 moved as one body. The undoped stacks' and crystalline oxides' values were calculated beforehand in the DFT code, with the same PAW files. A threshold shift is the vacuum step of a blank, which is the same stack with a layer of HfO₂, less this stack's.", "check_against_measurements": "This method missed its check: for six elements, differences between mean shifts were 0.32 V off, where 0.25 was allowed and predicting no change gives 0.44. That supports a large change's direction, and not its size. The other quantities are unchecked. No measured shift was compared for Nb. Measured with Sr alone, in other stacks: the most negative of five caps of unknown dose (Kirsch et al., Applied Physics Letters, 2008), whose shifts were 0.25 to 0.6 V in size (Sivasubramani et al., VLSI Symposium 2007).", "limits": "There is no silicon channel, gate metal or fixed charge, and the layer was put at the interface by hand. The potentials have no explicit long-range electrostatics. PET-MAD's energies favour large dipoles more than r²SCAN's do, so it probably exaggerates differences between layers. The slab's free faces can set its gap. The melt's height is fixed by an assumed volume for each oxide, which the added thickness mostly repeats.", "note": "This is one small glass. Its step scatters from glass to glass by 0.6 to 1.2 V, depending on the layer, so only the mean of many is a prediction. A state's shares are as the DFT code divides it among the atoms, and another division would give other shares.", "zero_of_the_shifts": "The blank only adds HfO₂ to HfO₂, which should shift nothing, yet its vacuum step lies 0.26 ± 0.05 V from that of the stack with no layer, for an unknown cause. So the zero of these shifts is unsure by about that much, and those from the blank were mostly more negative than the measured ones.", "threshold_shift_of_all_cells_V": {"mean": -0.974, "standard_error": 0.083, "cells": 128, "mean_from_the_stack_with_no_layer": -0.709}, "r2SCAN": {"vacuum_step_hafnia_less_silica_eV": 1.153, "slab_gap_eV": 3.037, "highest_filled_state_shares": {"Si": 0.0, "O": 0.95, "Hf": 0.04, "Sr": 0.0, "Nb": 0.0}, "lowest_empty_state_shares": {"Si": 0.23, "O": 0.57, "Hf": 0.0, "Sr": 0.02, "Nb": 0.18}, "threshold_shift_V": -3.128, "largest_force_left_eV_per_angstrom": 0.103, "dopants": {"Nb": {"effective_coordination_number": 4.81, "oxygen_bond_angstrom": 1.926, "share_of_its_oxygens_on_Si": 0.64, "share_of_its_oxygens_on_Hf": 0.27}, "Sr": {"effective_coordination_number": 4.9, "oxygen_bond_angstrom": 2.505, "share_of_its_oxygens_on_Si": 0.52, "share_of_its_oxygens_on_Hf": 0.52}}, "Si_O_Si_bridges": 42, "oxygens_on_one_Si": 12, "O_O_bonds": 0}, "structure_from_the_learned_potentials": {"cell_angstrom": [10.5, 10.5, 29.0], "elements": "Si Si O O O Si O Si Si O O Si O O Si O O O O O O Si O O Si Si Si Si O O O Si O O O O Si O Si O O O O O Si O O O Si O O Si O Si O O Si O O O Si O Si O O O O O Si O Si O O O O Hf O Hf O Hf O O Hf O Hf Hf O O Hf O O O Hf O Hf O Hf O O O Hf O Hf O Hf Hf O Hf O O O O O O O O O O O O Hf O O O O Hf Hf O O Hf O O O Hf Hf Hf O Hf O O Hf O O O O O O Sr Sr O O O O Sr O Nb O Sr O Nb Sr O Sr", "tags": "0110110001000111101101101011110110011101111111001001001110100000110001002121111122221222211212122111112211122121112121212212121212222122211122111111111111111111111", "positions_angstrom": [[5.265, 9.789, 6.093], [7.627, 5.708, 9.208], [0.978, 8.096, 14.101], [4.364, 3.748, 6.498], [8.639, 5.005, 10.283], [1.076, 8.009, 12.505], [2.082, 4.79, 7.148], [4.171, 7.804, 8.106], [0.012, 1.104, 6.82], [4.612, 0.488, 11.671], [4.382, 6.175, 7.826], [0.307, 8.926, 5.828], [2.952, 1.602, 7.303], [9.606, 2.486, 10.233], [9.145, 9.085, 11.031], [7.961, 2.053, 12.423], [3.872, 5.972, 11.19], [5.263, 8.869, 7.47], [0.482, 4.22, 11.367], [1.378, 2.315, 14.52], [6.665, 4.502, 8.618], [3.9, 7.555, 11.213], [1.806, 2.942, 9.015], [0.81, 10.486, 5.932], [1.035, 0.907, 13.822], [8.231, 9.89, 6.065], [0.687, 8.826, 15.556], [6.777, 7.205, 11.819], [2.368, 4.911, 13.104], [2.167, 0.445, 12.74], [0.596, 0.721, 8.318], [8.704, 1.321, 13.709], [1.912, 8.352, 16.488], [3.448, 6.298, 5.457], [4.139, 8.991, 5.167], [7.888, 8.443, 11.845], [3.139, 1.007, 11.525], [7.117, 2.045, 9.983], [2.056, 1.378, 8.636], [2.596, 8.199, 11.92], [9.295, 8.287, 9.637], [8.573, 0.083, 10.692], [6.802, 6.695, 10.23], [0.513, 6.558, 12.128], [9.96, 4.068, 10.154], [3.006, 2.633, 11.674], [1.498, 8.148, 5.037], [10.365, 4.466, 8.625], [8.398, 1.694, 10.905], [6.758, 9.815, 5.406], [2.825, 8.132, 7.248], [6.11, 3.259, 9.529], [8.307, 6.558, 7.918], [2.994, 7.885, 5.64], [4.05, 8.169, 9.666], [2.66, 0.648, 9.947], [0.801, 5.068, 12.718], [8.932, 0.849, 6.457], [7.952, 0.09, 14.368], [9.318, 9.075, 5.139], [3.603, 5.219, 6.718], [0.397, 2.699, 6.709], [4.455, 2.186, 7.104], [5.073, 0.924, 6.267], [10.134, 0.94, 13.01], [0.051, 9.056, 11.787], [5.297, 2.321, 8.503], [10.45, 8.149, 7.247], [1.056, 3.74, 7.818], [5.335, 8.055, 11.844], [9.045, 8.014, 8.076], [8.076, 9.159, 7.498], [2.082, 5.721, 23.903], [9.21, 4.497, 16.422], [9.078, 5.721, 23.9], [9.134, 8.543, 18.69], [3.78, 2.271, 17.997], [3.874, 6.072, 19.885], [0.33, 7.458, 18.418], [7.277, 0.809, 19.726], [9.071, 2.911, 23.959], [2.077, 0.47, 23.909], [0.329, 1.762, 23.537], [0.333, 0.509, 21.953], [8.994, 3.602, 18.451], [9.084, 9.6, 22.44], [9.083, 0.472, 23.911], [0.328, 3.235, 22.151], [3.83, 7.01, 23.535], [1.931, 1.922, 19.683], [5.552, 4.656, 20.253], [5.579, 8.16, 23.962], [7.312, 6.078, 19.855], [5.575, 0.47, 23.896], [2.088, 8.616, 18.585], [7.338, 0.503, 21.953], [2.081, 4.348, 22.432], [9.005, 4.612, 20.287], [2.18, 4.607, 20.297], [7.475, 7.473, 18.286], [5.617, 3.492, 18.315], [5.627, 9.948, 20.204], [9.075, 4.346, 22.433], [7.316, 5.757, 21.953], [0.357, 6.062, 19.908], [3.849, 0.808, 19.675], [9.091, 7.153, 20.198], [5.573, 4.35, 22.436], [2.082, 2.912, 23.96], [3.761, 7.444, 18.308], [2.08, 8.163, 23.961], [0.256, 10.032, 18.295], [2.078, 9.9, 20.27], [9.207, 1.902, 19.713], [7.334, 8.481, 22.15], [5.562, 1.94, 19.81], [5.575, 5.718, 23.914], [9.064, 9.861, 20.306], [3.818, 0.501, 21.948], [0.355, 4.61, 18.543], [5.58, 9.592, 22.432], [5.572, 2.911, 23.96], [2.104, 7.167, 20.129], [3.831, 8.477, 22.142], [5.599, 7.214, 19.951], [3.825, 1.761, 23.529], [2.151, 3.582, 18.481], [3.827, 3.225, 22.135], [7.38, 2.242, 18.059], [7.329, 7.01, 23.537], [0.333, 8.481, 22.14], [0.334, 5.758, 21.948], [7.322, 3.231, 22.141], [0.323, 0.713, 19.886], [0.333, 7.014, 23.531], [2.081, 9.598, 22.434], [3.834, 5.754, 21.951], [5.608, 8.571, 18.323], [10.412, 4.692, 13.994], [7.296, 4.772, 18.338], [7.325, 1.764, 23.531], [9.085, 8.16, 23.963], [1.915, 4.186, 16.352], [5.57, 8.037, 16.409], [0.854, 10.421, 15.118], [4.878, 3.913, 13.587], [8.98, 2.428, 14.859], [3.704, 6.397, 16.21], [9.021, 0.638, 16.624], [6.966, 6.363, 13.14], [9.666, 8.662, 16.132], [5.501, 3.857, 16.344], [3.838, 9.949, 18.253], [5.947, 10.096, 10.126], [7.44, 9.986, 18.188], [3.925, 4.215, 12.11], [0.054, 2.435, 17.265], [3.706, 2.565, 15.473], [3.798, 4.829, 18.282], [0.188, 3.62, 15.707], [7.248, 4.309, 14.726], [5.337, 3.797, 10.793], [7.449, 8.317, 14.978]]}, "structure_after_r2SCAN": {"cell_angstrom": [10.5, 10.5, 29.0], "elements": "Si Si O O O Si O Si Si O O Si O O Si O O O O O O Si O O Si Si Si Si O O O Si O O O O Si O Si O O O O O Si O O O Si O O Si O Si O O Si O O O Si O Si O O O O O Si O Si O O O O Hf O Hf O Hf O O Hf O Hf Hf O O Hf O O O Hf O Hf O Hf O O O Hf O Hf O Hf Hf O Hf O O O O O O O O O O O O Hf O O O O Hf Hf O O Hf O O O Hf Hf Hf O Hf O O Hf O O O O O O Sr Sr O O O O Sr O Nb O Sr O Nb Sr O Sr", "tags": "0110110001000111101101101011110110011101111111001001001110100000110001002121111122221222211212122111112211122121112121212212121212222122211122111111111111111111111", "positions_angstrom": [[5.265, 9.789, 6.093], [7.628, 5.709, 9.207], [1.035, 8.278, 14.01], [4.364, 3.748, 6.498], [8.632, 4.996, 10.283], [1.203, 8.173, 12.428], [2.082, 4.79, 7.148], [4.171, 7.804, 8.106], [0.012, 1.104, 6.82], [4.75, 0.607, 11.514], [4.382, 6.175, 7.826], [0.307, 8.926, 5.828], [2.952, 1.602, 7.303], [9.711, 2.519, 10.21], [9.268, 9.149, 10.976], [8.017, 2.108, 12.306], [4.075, 6.059, 11.132], [5.263, 8.869, 7.47], [0.561, 4.356, 11.286], [1.568, 2.56, 14.332], [6.665, 4.502, 8.618], [4.032, 7.636, 11.199], [1.816, 2.944, 8.998], [0.81, 10.486, 5.932], [1.194, 1.143, 13.675], [8.231, 9.89, 6.065], [0.854, 9.098, 15.444], [6.888, 7.306, 11.785], [2.481, 5.075, 12.959], [2.325, 0.556, 12.659], [0.596, 0.721, 8.318], [8.876, 1.495, 13.583], [2.148, 8.693, 16.299], [3.448, 6.298, 5.457], [4.139, 8.991, 5.167], [8.046, 8.495, 11.822], [3.264, 1.107, 11.434], [7.231, 2.046, 9.843], [2.056, 1.378, 8.636], [2.76, 8.303, 11.928], [9.369, 8.294, 9.611], [8.659, 0.114, 10.584], [6.876, 6.777, 10.196], [0.649, 6.738, 11.972], [9.986, 4.109, 10.156], [3.092, 2.727, 11.536], [1.498, 8.148, 5.037], [10.365, 4.466, 8.625], [8.482, 1.718, 10.818], [6.758, 9.815, 5.406], [2.825, 8.132, 7.248], [6.164, 3.235, 9.509], [8.307, 6.558, 7.918], [2.994, 7.885, 5.64], [4.092, 8.228, 9.64], [2.71, 0.654, 9.907], [0.917, 5.257, 12.592], [8.932, 0.849, 6.457], [8.185, 0.244, 14.263], [9.318, 9.075, 5.139], [3.603, 5.219, 6.718], [0.397, 2.699, 6.709], [4.455, 2.186, 7.104], [5.073, 0.924, 6.267], [10.304, 1.181, 12.832], [0.208, 9.219, 11.659], [5.297, 2.321, 8.503], [10.45, 8.149, 7.247], [1.056, 3.74, 7.818], [5.468, 8.191, 11.779], [9.045, 8.014, 8.076], [8.076, 9.159, 7.498], [2.323, 6.18, 23.689], [9.426, 4.77, 16.234], [9.319, 6.18, 23.686], [9.373, 8.915, 18.477], [4.017, 2.665, 17.88], [4.111, 6.505, 19.676], [0.577, 7.831, 18.221], [7.518, 1.207, 19.54], [9.312, 3.37, 23.745], [2.318, 0.929, 23.695], [0.57, 2.221, 23.323], [0.574, 0.968, 21.74], [9.215, 3.988, 18.271], [9.326, 10.058, 22.226], [9.324, 0.931, 23.697], [0.569, 3.694, 21.937], [4.071, 7.469, 23.322], [2.143, 2.353, 19.499], [5.79, 5.093, 20.033], [5.82, 8.619, 23.749], [7.545, 6.491, 19.627], [5.816, 0.929, 23.682], [2.317, 9.022, 18.413], [7.579, 0.962, 21.739], [2.322, 4.807, 22.218], [9.248, 5.04, 20.06], [2.416, 5.055, 20.08], [7.718, 7.85, 18.014], [5.856, 3.877, 18.17], [5.849, 10.371, 19.99], [9.316, 4.805, 22.22], [7.557, 6.216, 21.74], [0.591, 6.453, 19.692], [4.082, 1.218, 19.498], [9.317, 7.563, 19.981], [5.814, 4.809, 22.222], [2.323, 3.371, 23.746], [3.991, 7.861, 18.108], [2.321, 8.622, 23.748], [0.514, 10.412, 18.091], [2.325, 10.339, 20.058], [9.446, 2.31, 19.513], [7.575, 8.94, 21.937], [5.813, 2.355, 19.644], [5.816, 6.177, 23.7], [9.301, 10.284, 20.081], [4.059, 0.96, 21.734], [0.593, 4.976, 18.318], [5.822, 10.051, 22.218], [5.814, 3.37, 23.746], [2.336, 7.6, 19.936], [4.072, 8.936, 21.929], [5.849, 7.644, 19.728], [4.066, 2.22, 23.316], [2.403, 3.997, 18.321], [4.068, 3.684, 21.921], [7.616, 2.617, 17.866], [7.57, 7.469, 23.324], [0.574, 8.94, 21.927], [0.575, 6.217, 21.735], [7.564, 3.69, 21.927], [0.557, 1.12, 19.678], [0.574, 7.473, 23.318], [2.323, 10.057, 22.22], [4.075, 6.213, 21.738], [5.829, 9.0, 18.134], [10.512, 4.951, 13.859], [7.529, 5.159, 18.116], [7.566, 2.223, 23.318], [9.326, 8.619, 23.749], [2.144, 4.461, 16.155], [5.747, 8.472, 16.209], [0.969, 10.674, 14.96], [4.983, 3.981, 13.503], [9.16, 2.65, 14.674], [3.933, 6.797, 16.026], [9.203, 0.963, 16.49], [7.047, 6.449, 13.09], [9.865, 8.948, 16.083], [5.709, 4.116, 16.182], [4.071, 10.369, 18.049], [6.056, 10.121, 10.028], [7.644, 10.365, 18.002], [4.027, 4.29, 12.053], [0.269, 2.723, 17.072], [3.933, 2.724, 15.45], [4.038, 5.242, 18.065], [0.423, 3.877, 15.557], [7.449, 4.5, 14.641], [5.46, 3.785, 10.792], [7.717, 8.469, 14.98]]}, "run_times": ["melt and quench of 2 cells with the learned potential PET-MAD, 64 runs (163 atoms): 3,030 to 8,620 s each on 4 vCPUs (AMD EPYC, Intel Xeon).", "r²SCAN relaxation, 128 runs (163 atoms): 146 to 1,236 s each on 16 vCPUs (AMD EPYC, Intel Xeon).", "HSE06 single point, 4 runs (163 atoms): 432 to 804 s each on 16 vCPUs (AMD EPYC)."]}